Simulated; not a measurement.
{"formula": "SnCO3", "space_group": "Pnma", "property": "relaxed structure and formation energy", "method": {"name": "r²SCAN+rVV10", "program": "dft", "known_error": "On crystals of molecules or chains in our tests, it missed measured formation enthalpies by 0.07 eV per atom and volumes by 3% on average. Its competing phases and elements may have used any of our builds. Put on one zero, their energies agreed within 0.13 meV per atom in nine of ten, but about one magnetic run in fifty ended in another state."}, "notes": ["A learned potential took the relaxation's first steps, and DFT finished it. No distortion of lower symmetry was looked for, except any that an order of spins or orbitals brings, so the crystal may be unstable against one.", "The values with spin–orbit coupling rest on a further run, with no atom moved. All the others leave it out.", "The hull is built from a list of measured and predicted phases of these elements, in the same method. Most of those were relaxed by a learned potential and then loosely by DFT, which in a few left the potential's cell as it was.", "A label such as O1 counts that element's sites, in the structure's order.", "The gap in r²SCAN+rVV10 is typically 20 to 30% too narrow, by our tests."], "caution": "Some of these results are doubtful; see the notes after them.", "structure": {"cell": {"a": 5.903, "b": 5.136, "c": 9.011}, "sites": [["Sn", "4c", 0.2492, 0.25, 0.0744], ["C", "4c", 0.3915, 0.25, 0.6705], ["O", "4c", 0.3975, 0.25, 0.5255], ["O", "8d", 0.116, 0.5322, 0.2392]], "relaxed_in": "r²SCAN+rVV10", "before_relaxation": {"source": "a guess, made by putting other elements into another crystal's structure, and relaxing or resizing it with learned potentials", "space_group": "Pnma", "cell": {"a": 6.39, "b": 5.201, "c": 8.899}, "sites": [["Sn", "4c", 0.2254, 0.25, 0.0776], ["C", "4c", 0.4003, 0.25, 0.6734], ["O", "4c", 0.402, 0.25, 0.5262], ["O", "8d", 0.1035, 0.5352, 0.2431]]}}, "values": {"formation_energy_eV_per_atom": -1.413, "energy_above_hull_meV_per_atom": 174, "cohesive_energy_eV_per_atom": 5.36, "band_gap_eV": 4.02, "gap_is_direct": false, "least_direct_gap_eV": 4.39, "density_g_per_cm3": 4.35, "volume_Å3_per_atom": 13.66, "magnetic_order": "none", "formation_energy_with_spin_orbit_eV_per_atom": -1.407, "band_gap_with_spin_orbit_eV": 4.0, "least_direct_gap_with_spin_orbit_eV": 4.36, "dimensions_of_bonding": 1, "is_polar": false, "nearest_neighbours_Å": {"C–O": 1.28, "Sn–O": 2.22}, "neighbours": {"Sn": "5 O (2 at 2.22, 1 at 2.26 and 2 at 2.75 Å) [SnO₃ trigonal pyramid; 2 more O at 3.10 Å]", "C": "3 O (2 at 1.28 and 1 at 1.31 Å)", "O1": "1 C at 1.31 Å and 3 Sn (1 at 2.26 and 2 at 2.75 Å)", "O2": "1 C at 1.28 Å and 1 Sn at 2.22 Å (C–O–Sn 105°)"}, "shortest_distances_of_other_pairs_Å": {"Sn–C": 2.83}, "lowest_mixture_of_other_formulas": [{"formula": "SnO2", "space_group": "P4_2/mnm", "share_of_atoms": 0.6, "formation_energy_eV_per_atom": -1.953, "structure_is_from": "the Materials Project"}, {"formula": "CO2", "space_group": "Pa-3", "share_of_atoms": 0.3, "formation_energy_eV_per_atom": -1.384, "structure_is_from": "the Materials Project"}, {"formula": "C", "share_of_atoms": 0.1}], "energy_above_that_mixture_meV_per_atom": 174}, "notes_on_the_results": {"notes": ["In a separate calculation of its elastic constants at 0 K, a strain lowered the structure's energy, so it came out mechanically unstable. These values are for it undistorted.", "Through its 5 O, Sn shares edges with 2 Sn and 2 C, and corners with 2 Sn (Sn–O–Sn 139°) and 1 C. Through its 3 O, C shares edges with 2 Sn, and a corner with 1 Sn.", "The strongest bonds, judged by their lengths, form chains, and the shortest contact between those is O–O at 2.96 Å.", "The formation energy is relative to grey Sn, graphite and O₂ molecules.", "Learned potentials relaxed some other structures of this formula and put them higher, and DFT didn't calculate them, so one may still be lower.", "No moments survive from a start with parallel spins.", "The band gap is indirect, from a point near k = (0.5, 0.33, 0) to Γ. The least direct gap lies at a point near k = (0.2, 0, 0.11). Here k is in the reciprocal axes of the conventional cell."]}, "run_times": {"relaxation_and_ground_state": ["The learned potential PET-MAD, first guess at the structure, which DFT may not use (20 atoms): 13 s on 4 vCPUs (AMD EPYC).", "r²SCAN+rVV10 single point, 2 runs (20 atoms): 8 s (24 k-points) and 14 s (36 k-points, spin-polarised) on 4 vCPUs (AMD EPYC).", "r²SCAN+rVV10 relaxation, 2 runs (20 atoms): 9 s (150 k-points, 2 steps) and 14 s (36 k-points, 11 steps) on 16 vCPUs (AMD EPYC).", "r²SCAN+rVV10 single point with band energies, 2 runs (20 atoms, 36 k-points): 6 s (bands at 28 k-points) and 9 s (bands at 73 k-points) on 16 vCPUs (AMD EPYC).", "r²SCAN+rVV10+SOC single point with band energies (20 atoms, 24 k-points, bands at 15 k-points): 11 s on 16 vCPUs (AMD EPYC).", "Together these used 15 vCPU-minutes."]}}